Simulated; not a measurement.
{"formula": "Cs2PtBr4", "space_group": "P4/mmm", "property": "relaxed structure and formation energy", "method": {"name": "r²SCAN+rVV10", "program": "our DFT code"}, "notes": ["A learned potential took the relaxation's first steps, and DFT finished it. No distortion of lower symmetry was looked for, except any that an order of spins or orbitals brings, so the crystal may be unstable against one.", "The values with spin–orbit coupling rest on a further run, with no atom moved. All the others leave it out. In our tests on six compounds, our DFT code and VASP differed by 0.01 eV per atom on average in the coupling's effect on the formation energy.", "The hull is built from a list of measured and predicted phases of these elements, in the same method. Most of those were relaxed by a learned potential and then loosely by DFT, which in a few left the potential's cell as it was.", "In our tests the cohesive energies of 22 transition metals missed by 0.4 eV per atom on average, and a compound carries its elements' errors in proportion.", "The formation energy is relative to bcc Cs, fcc Pt and solid Br₂.", "In our tests on compounds of Rh, Ir, Pd, Pt or Au with oxygen or a halogen, the gap in r²SCAN+rVV10 was typically 30 to 50% narrower than HSE06's, which may itself be too wide.", "With spin–orbit coupling a gap in r²SCAN+rVV10 is usually too narrow, so it needn't be nearer the real one than the gap without."], "structure": {"cell": {"a": 7.59, "c": 4.9}, "sites": [["Cs", "2e", 0, 0.5, 0.5], ["Pt", "1a", 0, 0, 0], ["Br", "4j", 0.2286, 0.2286, 0]], "relaxed_in": "r²SCAN+rVV10", "before_relaxation": {"source": "a calculated one, made by putting other elements into a structure from the Materials Project or the Crystallography Open Database and relaxing it with the learned potential PET-OMat", "space_group": "P4/mmm", "cell": {"a": 7.91, "c": 5.027}, "sites": [["Cs", "2e", 0, 0.5, 0.5], ["Pt", "1a", 0, 0, 0], ["Br", "4j", 0.2207, 0.2207, 0]]}}, "values": {"formation_energy_eV_per_atom": -1.314, "energy_above_hull_meV_per_atom": 68, "cohesive_energy_eV_per_atom": 3.26, "band_gap_eV": 1.94, "gap_is_direct": true, "least_direct_gap_eV": 1.94, "density_g_per_cm3": 4.59, "volume_Å3_per_atom": 40.33, "magnetic_order": "none", "formation_energy_with_spin_orbit_eV_per_atom": -1.301, "band_gap_with_spin_orbit_eV": 1.62, "least_direct_gap_with_spin_orbit_eV": 1.62, "dimensions_of_bonding": 3, "is_polar": false, "nearest_neighbours_Å": {"Pt–Br": 2.45, "Cs–Br": 3.64}, "neighbours": {"Cs": "8 Br at 3.64 Å [distorted CsBr₈ cube]", "Pt": "4 Br at 2.45 Å [PtBr₄ square]", "Br": "1 Pt at 2.45 Å and 4 Cs at 3.64 Å"}, "lowest_mixture_of_other_formulas": [{"formula": "Cs2PtBr6", "space_group": "Fm-3m", "share_of_atoms": 0.643, "formation_energy_eV_per_atom": -1.235, "structure_is_from": "the Materials Project"}, {"formula": "CsBr", "space_group": "Pm-3m", "share_of_atoms": 0.286, "formation_energy_eV_per_atom": -2.06, "structure_is_from": "the Materials Project"}, {"formula": "Pt", "share_of_atoms": 0.071}], "energy_above_that_mixture_meV_per_atom": 68}, "notes_on_the_results": {"notes": ["No other structure of this formula was found to lie lower.", "The relaxed crystal is itself among the listed phases, one built by analogy.", "No moments survive from a start with parallel spins.", "The band gap is direct, at M."], "on_the_method": {"known_error": "On compounds with a large volume per atom in our tests, it missed measured formation enthalpies by 0.06 eV per atom and volumes by 1.7% on average. Its competing phases and elements may have used any of our builds. Put on one zero, their energies agreed within 0.13 meV per atom in nine of ten, but about one magnetic run in fifty ended in another state."}}, "run_times": {"relaxation_and_ground_state": ["The learned potential PET-MAD, first guess at the structure, which DFT may not use (7 atoms): 10 s on 4 vCPUs (Intel Xeon).", "Our DFT code, r²SCAN+rVV10 single point, 2 runs (7 atoms): 6 s (24 k-points) and 13 s (45 k-points, spin-polarised) on 4 vCPUs (Intel Xeon).", "Our DFT code, r²SCAN+rVV10 relaxation (7 atoms, 45 k-points, 6 steps): 16 s on 4 vCPUs (Intel Xeon).", "Our DFT code, r²SCAN+rVV10 relaxation (7 atoms, 128 k-points, 2 steps): 7 s on 16 vCPUs (Intel Xeon).", "Our DFT code, r²SCAN+rVV10 single point with band energies, 2 runs (7 atoms, 45 k-points): 8 s (bands at 15 k-points) and 17 s (bands at 43 k-points) on 4 vCPUs (Intel Xeon).", "Our DFT code, r²SCAN+rVV10+SOC single point with band energies, 2 runs (7 atoms, 24 k-points): 6 s (bands at 11 k-points) and 8 s (with a search for the band edges over many further k-points) on 16 vCPUs (Intel Xeon).", "Together these used 10 vCPU-minutes."]}}